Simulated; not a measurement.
{"formula": "Ag4Au8Sb", "space_group": "Pmm2", "property": "orbital make-up of the electronic states", "method": {"name": "r²SCAN, with Löwdin's projections of the states", "program": "our DFT code", "known_error": "In our tests on 61 crystals, our DFT code and VASP agreed within 0.05 eV on a centre and 1 point on a share nine times in ten, but another choice of orbitals often changes a share by 10 to 60% of itself, and typically moves a centre by 0.1 eV, or by 0.3 for an early metal's d and 0.7 for a metal's p."}, "notes": ["Our DFT code projects the states on free atoms' orbitals, made orthogonal by Löwdin's method, and our own script averages over energy, so counts and shares are approximate.", "A shell's centre is the mean energy of the middle 80% of its filled states, over all its element's atoms, and its marks are the means around their 10% and 90% points. Its count includes its share of the bonds, so a formally empty shell has one too.", "Energies are from the Fermi level, and states are counted down to −12 eV, or −17 for Sb 5s and Sb 5p. A shell may have gaps between its marks, so its centre is a mean and needn't be a level. Weight in a distant band can pull a mark far out, and the centre too.", "Densities of states are of both spins, and are converged to about 5%, except beside narrow peaks and in dips. Those at the Fermi level are averaged over about 0.1 eV, so beside a steep edge they take in its tail.", "These states are calculated without spin–orbit coupling, which would split Au 5d and Sb 5p."], "caution": "Some of these results are doubtful; see the notes after them.", "values": {"filled_shells": {"Ag 4d": {"electrons_per_atom": 9.9, "centre_eV": -4.55, "lower_mark_eV": -6.1, "upper_mark_eV": -2.9}, "Au 5d": {"electrons_per_atom": 9.8, "centre_eV": -4.23, "lower_mark_eV": -6.2, "upper_mark_eV": -2.4}, "Sb 5s": {"electrons_per_atom": 1.8, "centre_eV": -9.37, "lower_mark_eV": -11.8, "upper_mark_eV": -2.7}, "Sb 5p": {"electrons_per_atom": 3.5, "centre_eV": -3.46, "lower_mark_eV": -7.5, "upper_mark_eV": -0.6}}, "states_at_the_fermi_level_per_eV_per_atom": 0.28, "mean_states_per_eV_per_atom_in_ranges_from_the_fermi_level": {"−1.5 to 0 eV": 0.29, "−0.3 to 0 eV": 0.28, "0 to 0.3 eV": 0.28, "0 to 1.5 eV": 0.28}, "shares_at_the_fermi_level_percent": {"Sb 5p": 17, "Au 5d": 16, "Ag 4d": 5, "Sb 5s": 2, "the rest": 59}, "states_at_the_fermi_level_per_eV_per_atom_of_its_element": {"Ag 4d": 0.048, "Au 5d": 0.074, "Sb 5s": 0.076, "Sb 5p": 0.61}}, "structure": {"cell": {"a": 2.925, "b": 4.707, "c": 17.79}, "sites": [["Ag", "1a", 0, 0, 0], ["Ag", "1b", 0, 0.5, 0.1883], ["Ag", "1c", 0.5, 0, 0.4236], ["Ag", "1d", 0.5, 0.5, 0.6268], ["Au", "1a", 0, 0, 0.2824], ["Au", "1a", 0, 0, 0.5632], ["Au", "1b", 0, 0.5, 0.4756], ["Au", "1b", 0, 0.5, 0.9015], ["Au", "1c", 0.5, 0, 0.1404], ["Au", "1c", 0.5, 0, 0.861], ["Au", "1d", 0.5, 0.5, 0.0468], ["Au", "1d", 0.5, 0.5, 0.3309], ["Sb", "1a", 0, 0, 0.7188]], "relaxed_in": "r²SCAN", "starting_structure": "a calculated one from the Alexandria database"}, "ground_state": {"method": "r²SCAN", "program": "our DFT code", "energy_above_hull_meV_per_atom": 71, "magnetic_order": "none"}, "notes_on_the_results": {"notes": ["Within 1.5 eV of the Fermi level the density of states, per eV and atom and averaged over about 0.1 eV, is highest (0.33) at −1.20 eV. Within 1.5 eV of the Fermi level it is lowest (0.25) at +1.15 eV.", "The rest of the states lies in shells that aren't named, such as most elements' outer s, or in no orbital, as between the atoms. At the Fermi level it is so large that the named shells are a poor description. Most metals' empty p shells aren't projected on, so their neighbours' counts and shares take in part of that weight."]}, "run_times": {"this_property": ["Our DFT code, r²SCAN single point with density of states (13 atoms, 288 k-points, 1,232-point k-mesh for the density of states): 73 s on 16 vCPUs (AMD EPYC)."]}}